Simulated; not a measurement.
{"title": "Cl• taking H from (*O)₃Si(CH₃), on α-cristobalite SiO₂(101) with 4.9 single silanols per nm²", "sort": "abstraction by a radical", "process": "chemical etching, by neutral molecules or atoms in a vacuum, with no ions, light or solvent", "equation": "(*O)₃Si(CH₃) + Cl(g) → (*O)₃Si(CH₂•) + HCl(g)", "notation": "A star marks an atom that is bound to the rest of the solid, a dot a dangling bond, and (g) one molecule or atom in the gas.", "surface": "α-cristobalite SiO₂(101) with 4.9 single silanols per nm². On the reacting Si atom, CH₃ took the place of OH.", "molecules": ["Cl, chlorine atom"], "series": [{"series": "A radical takes an atom from the surface (the surface: α-cristobalite SiO₂(101) with 4.9 single silanols per nm²; the site: 1; the bond: to CH₃; the atom's end groups: (CH₃); the atom's bonds to the solid: 3)", "what_changes": "the etchant", "here": "Cl"}], "method": {"slab": "The slab was cut from the bulk crystal, with two sheets of tetrahedra. Its lowest layers are held at the bulk's places, and their cut bonds are capped with H. Its top was annealed with the learned potential PET-MAD-S 1.6, and r²SCAN+rVV10 then chose among several forms. For this record DFT relaxed all but the 40 held atoms of the slab's 114 (Si₃₂CH₁₈O₆₃), in a periodic cell of 12.86 by 12.86 Å at 99° (1.63 nm²) that is 25 Å high. The cell's sides and the held atoms' places were set beforehand, with our DFT code, another plane-wave PAW code.", "dft": "Plane-wave PAW DFT in VASP 6.6.1, with a cutoff of 500 eV, the Γ point alone, Gaussian smearing of 0.01 eV and a dipole correction. Each gas is one molecule in a box, at the same cutoff. The PAW datasets are VASP's C_GW_new, Cl_h, H_GW, O_GW_new and Si, whose projectors are applied in real space on slabs. Structures were converged on r²SCAN+rVV10's own forces, to 0.03 eV/Å unless a doubt says otherwise, by our optimiser, in which a learned potential only chooses the next point. Each energy is then a single point from a fresh start, with its total moment held at a whole number. Where a closed shell on a slab had orbitals that polarise easily, or a narrow gap, a start with opposed moments was tried too, and a triplet if that won, if the gap was narrow or, in r²SCAN+rVV10, if one atom had filled and empty levels close together. A molecule with a small gap was tried at other total moments. Other methods began from r²SCAN+rVV10's moments, and on a slab kept an open shell's total. The lowest state is given, and that search can miss a lower one. The values in HSE06-D3(BJ), rev-vdW-DF2 and RPBE are such single points on r²SCAN+rVV10's structures, and not those methods' own minima or saddles. RPBE has no dispersion term, so can put a state that dispersion binds, as it does a large adsorbed molecule, far too high. Short launches in RPBE start each run, seed its spins, and print the charges of r²SCAN+rVV10's orbitals, which they then hold still. Their energies and forces, of which VASP can warn, aren't used. HSE06's exact exchange is on VASP's coarser grid (PRECFOCK = Fast), which by an estimate puts about 1% of such cases off by 0.02 to 0.05 eV, or over 10% of a small value.", "search": "Paths were searched with the potential PET-MAD (PET-MAD-S 1.6, learned from r²SCAN without spin), with D3(BJ) added. From 3 choices of reacting atoms it relaxed 179 poses with the bonds half made, tried to climb from 27 of them to saddles, and drove the bonds from 16 other starts, and found 23 paths, repeats included. 5 of the lowest paths were then tried in DFT. The record gives one that runs downhill from the gas if there is one, and otherwise the lowest, preferring those without side reactions. Each saddle has a negative curvature in DFT, and was followed down on both sides. A lower path, or another reaction altogether, may exist. Any barrier between the gas and the path's start wasn't searched for in DFT. Beside those counts, a second search from 40 new starts, with another learned potential, offered DFT one further path. The path that is given came from it. The lowest product was also sought by a second search, from new starts.", "clusters": "A value “on a cluster” is the slab's in HSE06-D3(BJ), plus the named method's less HSE06-D3(BJ)'s on CH6ClSi, which is cut from each structure around the reacting atoms, with H on its 3 cut bonds. A gas is its own cluster. Those runs are PySCF's, all-electron and scalar-relativistic (X2C), with density fitting and no counterpoise correction. The functionals are in x2c-TZVPPall with added diffuse functions, and the VV10 and rVV10 terms are evaluated on densities that were converged without them. CCSD(T) is on restricted Hartree–Fock orbitals in x2c-TZVPPall, with a frozen core, and without the empty natural orbitals that MP2 and HSE06 hardly fill. MP2 adds those orbitals and the step to x2c-QZVPPall with diffuse functions, without extrapolating. Whatever the cluster leaves out, such as most of a molecule's binding by dispersion, stays the hybrid's. In six steps of deposition, ωB97M-V's values on a cluster lay a mean 0.07 eV (6%) from its values on the whole slab in our DFT code, mostly binding more, and 0.19 eV (25%) for one adsorption.", "zero_point_terms": "They are harmonic, from the vibrations of 6 atoms at and around the reacting bonds, with all the others held. DFT's are from central differences of 0.03 Å, which soften the turning of an X–H, so that a free H₂'s or HF's reads up to about 200i cm⁻¹. "}, "known_errors": ["For five abstractions of H from silanes and germane by H or Br atoms in the gas, whose measured activation energies are 0.03 to 0.22 eV, r²SCAN+rVV10 and HSE06-D3(BJ) gave no barrier, and CCSD(T) on r²SCAN+rVV10's paths was 67% too low, so all missed our mark. These checks, and any counts of repeated searches, are from calculations in our DFT code, another code. The quickest 26 of 28 steps that were searched afresh in both codes had the same sort of outcome, though in one a search found only a part of the path. Their r²SCAN+rVV10 barriers and other energies differed by a mean 0.018 eV (under 2%), and by at most 0.05 eV but for two reaction energies (0.13 and 0.28 eV), whose searches probably found different products. The other 2 weren't compared.", "In a random 44 steps with a whole barrier, a harder search from another seed moved that by a mean 0.04 eV (3%), and lowered no highest saddle by over 0.05 eV, but in two it found only a barrier 0.3 or 0.5 eV (5 or 48%) higher. Of eight with a partial or stray path, it lowered one by 1.05 eV (75% of those barriers' mean). Of 11 with no barrier, it gave a saddle in one. ", "Energies are electronic ones, extrapolated to no smearing, with no zero-point, thermal or entropy terms and no spin–orbit coupling. They hold for this slab and coverage, and the slab's size wasn't varied for this case."], "doubts": ["Semilocal DFT spreads an unpaired electron too widely, which usually lowers a radical's barriers, and can remove them.", "Spin–orbit coupling is left out. It lowers a free halogen atom more than a bound one, so energies from the gas are too low, slightly for Cl and most for I."], "reacting_bonds": {"mechanism_searched": "The radical takes H from C, and leaves with it.", "site_and_mechanism": "directly", "bonds_to_form": ["Cl115–H112"], "bonds_to_break": ["C111–H112"]}, "outcome": "One saddle was found on the path. The step's largest rise is from the path's start to the products apart. The path's end is barely a minimum, and would hardly last.", "values": [{"quantity": "barrier", "definition": "The energy of the saddle less that of the path's start.", "eV": {"r²SCAN+rVV10": 0.04, "CCSD(T) on a cluster": 0.04, "HSE06-D3(BJ)": 0.05, "rev-vdW-DF2": 0.12, "RPBE": 0.12, "ωB97M-V on a cluster": 0.06}, "agreement": "The slab's 3 methods with dispersion span 0.08 eV.", "zero_point_term_to_add_eV": {"r²SCAN+rVV10": -0.1}}, {"quantity": "saddle's energy from the gas", "definition": "The energy of the saddle less that of the reactants apart. It's negative where the saddle lies below the gas's level.", "eV": {"r²SCAN+rVV10": -0.34, "CCSD(T) on a cluster": 0.05, "HSE06-D3(BJ)": -0.23, "rev-vdW-DF2": -0.34, "RPBE": -0.05, "ωB97M-V on a cluster": -0.02}, "agreement": "The slab's 3 methods with dispersion agree on the sign, and span 0.11 eV, or 32% of r²SCAN+rVV10's value. RPBE, without dispersion, has the same sign as r²SCAN+rVV10. CCSD(T) on a cluster has the opposite sign to r²SCAN+rVV10.", "zero_point_term_to_add_eV": {"r²SCAN+rVV10": -0.19}}, {"quantity": "reverse barrier", "definition": "The energy of the saddle less that of the path's end.", "eV": {"r²SCAN+rVV10": 0.03, "CCSD(T) on a cluster": 0.15, "HSE06-D3(BJ)": 0.05, "rev-vdW-DF2": -0.04, "RPBE": 0.02, "ωB97M-V on a cluster": 0.14}, "agreement": "The slab's 3 methods with dispersion disagree on the sign, and span 0.09 eV.", "zero_point_term_to_add_eV": {"r²SCAN+rVV10": -0.05}}, {"quantity": "largest rise", "definition": "Each method's own largest rise from one state to a later one, between the reactants and the products, among the states that it calculated. In r²SCAN+rVV10 it's from the path's start to the products apart.", "eV": {"r²SCAN+rVV10": 0.35, "CCSD(T) on a cluster": 0.23, "HSE06-D3(BJ)": 0.33, "rev-vdW-DF2": 0.5, "RPBE": 0.15, "ωB97M-V on a cluster": 0.26}, "agreement": "The slab's 3 methods with dispersion span 0.17 eV, or 49% of r²SCAN+rVV10's value.", "zero_point_term_to_add_eV": {"r²SCAN+rVV10": -0.1}}, {"quantity": "adsorption energy", "definition": "The energy of the path's start less that of the reactants apart. It's negative where the gas binds, before it reacts. Only places near the reacting sites were searched.", "eV": {"r²SCAN+rVV10": -0.38, "CCSD(T) on a cluster": 0.01, "HSE06-D3(BJ)": -0.27, "rev-vdW-DF2": -0.46, "RPBE": -0.17, "ωB97M-V on a cluster": -0.08}, "agreement": "The slab's 3 methods with dispersion agree on the sign, and span 0.19 eV, or 50% of r²SCAN+rVV10's value. RPBE, without dispersion, has the same sign as r²SCAN+rVV10.", "zero_point_term_to_add_eV": {"r²SCAN+rVV10": -0.09}}, {"quantity": "reaction energy", "definition": "The energy of the products apart less that of the reactants apart. It's negative where the step releases energy. The surface after was relaxed from this path's end, and may not be in its lowest form.", "eV": {"r²SCAN+rVV10": -0.03, "CCSD(T) on a cluster": 0.13, "HSE06-D3(BJ)": 0.05, "rev-vdW-DF2": 0.04, "RPBE": -0.03, "ωB97M-V on a cluster": 0.1}, "agreement": "The slab's 3 methods with dispersion lie on both sides of zero, and span 0.08 eV.", "zero_point_term_to_add_eV": {"r²SCAN+rVV10": -0.19}}, {"quantity": "reaction energy before anything leaves", "definition": "The energy of the path's end less that of the reactants apart.", "eV": {"r²SCAN+rVV10": -0.37, "CCSD(T) on a cluster": -0.1, "HSE06-D3(BJ)": -0.27, "rev-vdW-DF2": -0.31, "RPBE": -0.07, "ωB97M-V on a cluster": -0.15}, "agreement": "The slab's 3 methods with dispersion agree on the sign, and span 0.10 eV, or 27% of r²SCAN+rVV10's value. RPBE, without dispersion, has the same sign as r²SCAN+rVV10.", "zero_point_term_to_add_eV": {"r²SCAN+rVV10": -0.14}}, {"quantity": "desorption energy of what leaves", "definition": "The energy of the products apart less that of the path's end. It includes the surface's relaxation afterwards, and no barrier to it was searched for.", "eV": {"r²SCAN+rVV10": 0.34, "CCSD(T) on a cluster": 0.23, "HSE06-D3(BJ)": 0.33, "rev-vdW-DF2": 0.35, "RPBE": 0.05, "ωB97M-V on a cluster": 0.26}, "agreement": "The slab's 3 methods with dispersion agree on the sign, and span 0.02 eV, or 6% of r²SCAN+rVV10's value. RPBE, without dispersion, has the same sign as r²SCAN+rVV10.", "zero_point_term_to_add_eV": {"r²SCAN+rVV10": -0.05}}], "rate_constants": {"about": "log₁₀ of rates in s⁻¹ over one saddle at one site, by harmonic transition-state theory. Each takes its method's energies, and r²SCAN+rVV10's quantum vibrations of the atoms that the zero-point terms cover, with those under 50 cm⁻¹ raised to that. The spread is that of the methods with dispersion. It isn't the whole error, since tunnelling, other paths, anharmonic motion and the other atoms' entropy are left out. None is given where a barrier is too low for the theory, or from a molecule that the method binds by under 3kT. They haven't been checked against measurements, and aren't rates of growth or etching.", "tables": [{"of": "Backwards from the path's end over the saddle. The molecule can desorb instead, so this doesn't rank gases by how readily they react.", "rates": [{"celsius": 25, "log10_per_second": {"r²SCAN+rVV10": null, "CCSD(T) on a cluster": 10.6, "HSE06-D3(BJ)": null, "rev-vdW-DF2": null, "RPBE": null, "ωB97M-V on a cluster": 10.9}}, {"celsius": 250, "log10_per_second": {"r²SCAN+rVV10": null, "CCSD(T) on a cluster": 11.4, "HSE06-D3(BJ)": null, "rev-vdW-DF2": null, "RPBE": null, "ωB97M-V on a cluster": 11.5}}]}]}, "notes": ["A separate search over sites and conformers found no product of this equation alone that lies more than 0.05 eV below this path's."], "states": {"about": "All of these are r²SCAN+rVV10's, unless a key names another method. An atom's number is its place in the cell, and a bonded neighbour is any atom within about 1.3 times the sum of the covalent radii, which at a saddle can be a mere contact. Energies count from the surface before the step, with any arriving gas far away. An imaginary wavenumber is from DFT's curvature along a direction that the optimiser's model gave, so its size is roughly a lower limit. Stiff vibrations are the harmonic ones above 1300 cm⁻¹, of the atoms around the reacting bonds alone. An atom's moment is that within its Voronoi cell. A slab's gap and edges are those of the whole thin slab at its k-points, surface states and underside included, so they aren't the material's own. Where a molecule has no bound empty level, its LUMO is a state of its box. The dipole is the whole cell's, and is positive where its positive end is on top. Bader's charges are from VASP's smooth valence density, in basins that critic2 found, and in tests lay up to 0.23 e from those of our DFT code (about 6% of Si's, and 10% of H's). ", "in_order": [{"state": "the surface before the step", "is": "a minimum", "lengths_Å": {"C111–H112": 1.09}, "stiff_vibrations_per_cm": [1432, 1441, 3028, 3111, 3119], "bonded_neighbours_Å": {"C111": "H113 1.09, H112 1.09, H114 1.09, Si81 1.83", "H112": "C111 1.09"}, "bader_charges_e": {"C111": -0.71, "H112": -0.04}, "gap_eV": {"r²SCAN+rVV10": 6.63, "HSE06-D3(BJ)": 7.57}, "band_edges_from_the_vacuum_eV": {"r²SCAN+rVV10": {"highest_filled": -7.98, "lowest_empty": -1.35}, "HSE06-D3(BJ)": {"highest_filled": -8.83, "lowest_empty": -1.27}}, "dipole_e_Å": 0.15}, {"state": "the arriving gas", "is": "an atom of Cl", "bonded_neighbours_Å": {"Cl115": "none"}, "bader_charges_e": {"Cl115": 0.0}, "moments_muB": {"molecule": 1.0, "Cl115": 1.0}}, {"state": "the path's start", "is": "a minimum", "energy_eV": -0.38, "lengths_Å": {"Cl115–H112": 1.71, "C111–H112": 1.19}, "stiff_vibrations_per_cm": [1396, 1777, 3087, 3164], "bonded_neighbours_Å": {"C111": "H114 1.09, H113 1.09, H112 1.19, Si81 1.86", "H112": "C111 1.19", "Cl115": "none"}, "bader_charges_e": {"C111": -0.81, "H112": 0.16, "Cl115": -0.27}, "moments_muB": {"cell": 1.0, "Cl115": 0.55, "C111": 0.25, "H112": 0.11}, "gap_eV": {"r²SCAN+rVV10": 1.73, "HSE06-D3(BJ)": 2.72}, "dipole_e_Å": -0.06}, {"state": "the saddle", "is": "a saddle", "energy_eV": -0.34, "lengths_Å": {"Cl115–H112": 1.45, "C111–H112": 1.45}, "angles_deg": {"C111–H112–Cl115": 171}, "imaginary_wavenumber_per_cm": 488, "stiff_vibrations_per_cm": [1385, 3096, 3186], "bonded_neighbours_Å": {"C111": "H114 1.09, H113 1.09, Si81 1.85", "H112": "Cl115 1.45", "Cl115": "H112 1.45"}, "bader_charges_e": {"C111": -0.81, "H112": 0.27, "Cl115": -0.36}, "moments_muB": {"cell": 1.0, "C111": 0.46, "Cl115": 0.28, "H112": 0.13}, "gap_eV": {"r²SCAN+rVV10": 2.11, "HSE06-D3(BJ)": 2.96}, "dipole_e_Å": -0.03}, {"state": "the path's end", "is": "a minimum", "energy_eV": -0.37, "lengths_Å": {"Cl115–H112": 1.33, "C111–H112": 1.84}, "stiff_vibrations_per_cm": [1384, 2252, 3107, 3203], "bonded_neighbours_Å": {"C111": "H114 1.09, H113 1.09, Si81 1.83", "H112": "Cl115 1.33", "Cl115": "H112 1.33"}, "bader_charges_e": {"C111": -0.82, "H112": 0.32, "Cl115": -0.36}, "moments_muB": {"cell": 1.0, "C111": 0.63, "H112": 0.11}, "gap_eV": {"r²SCAN+rVV10": 2.75, "HSE06-D3(BJ)": 3.54}, "dipole_e_Å": 0.05}, {"state": "the surface after the step", "is": "a minimum", "stiff_vibrations_per_cm": [1381, 3122, 3220], "bonded_neighbours_Å": {"C111": "H114 1.09, H113 1.09, Si81 1.82"}, "bader_charges_e": {"C111": -0.82}, "moments_muB": {"cell": 1.0, "C111": 0.77}, "gap_eV": {"r²SCAN+rVV10": 3.23, "HSE06-D3(BJ)": 4.03}, "band_edges_from_the_vacuum_eV": {"r²SCAN+rVV10": {"highest_filled": -6.41, "lowest_empty": -3.18}, "HSE06-D3(BJ)": {"highest_filled": -6.95, "lowest_empty": -2.92}}, "dipole_e_Å": 0.15}, {"state": "the leaving gas", "is": "a molecule of HCl", "lengths_Å": {"Cl115–H112": 1.28}, "stiff_vibrations_per_cm": [2970], "bonded_neighbours_Å": {"H112": "Cl115 1.28", "Cl115": "H112 1.28"}, "bader_charges_e": {"H112": 0.3, "Cl115": -0.3}, "homo_lumo_gap_eV": {"r²SCAN+rVV10": 7.8, "HSE06-D3(BJ)": 8.31}}]}, "structures": {"about": "Positions in Å of the reacting groups and the atoms that hold them, with the vacuum along +z. The minima and saddles are r²SCAN+rVV10's. The slab is periodic in its plane, so two bonded atoms may be printed a cell apart.", "the path's start": "Si81 5.07 12.32 12.78; C111 4.86 11.55 14.45; H112 4.19 12.38 14.98; H113 4.25 10.64 14.47; H114 5.75 11.44 15.07; Cl115 3.20 13.24 16.07", "the saddle": "Si81 5.07 12.32 12.77; C111 4.88 11.51 14.42; H112 4.08 12.51 15.08; H113 4.20 10.66 14.51; H114 5.72 11.45 15.11; Cl115 3.33 13.41 15.93", "the path's end": "Si81 5.08 12.31 12.78; C111 4.93 11.50 14.42; H112 3.80 12.69 15.26; H113 4.23 10.68 14.57; H114 5.70 11.58 15.18; Cl115 3.13 13.48 16.10"}, "run_times": ["relaxations with the learned potential PET-MAD and D3(BJ) (114 atoms): 119 s on 8 vCPUs (AMD EPYC).", "search for the step's paths with the learned potential PET-MAD and D3(BJ) (115 atoms): 3,471 s on 16 vCPUs (AMD EPYC).", "starts for a second search with the learned potential PET-MAD and D3(BJ) (115 atoms): 313 s on 8 vCPUs (AMD EPYC).", "searches for saddles and their ends with a learned potential, and not DFT (115 atoms): 19 s on one shared H100.", "single points on a second search's paths with the learned potential PET-MAD and D3(BJ) (115 atoms): 59 s on 4 vCPUs (AMD EPYC).", "search for the lowest product with the learned potential PET-MAD and D3(BJ) (115 atoms): 323 s on 16 vCPUs (AMD EPYC).", "first guesses at the step's saddles with the learned potential PET-MAD and D3(BJ) (115 atoms): 355 s on 16 vCPUs (AMD EPYC).", "relaxations with a learned potential, and not DFT (113 atoms): 11 s on one shared H100.", "checks of the proposed structures with the learned potential PET-MAD and D3(BJ) (115 atoms): 42 s on 8 vCPUs (Intel Xeon).", "single points of a molecule or a capped cluster in HSE06-D3(BJ), ωB97M-V, r²SCAN+rVV10, in a triple-zeta basis, in PySCF, 7 runs (1 to 9 atoms): 6 to 74 s each on 8 vCPUs (AMD EPYC).", "CCSD(T) of a molecule or a capped cluster in a triple-zeta basis, with MP2 in a quadruple-zeta one, in PySCF, 7 runs (1 to 9 atoms): 6 to 111 s each on 8 vCPUs (AMD EPYC)."]}